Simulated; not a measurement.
{"formula": "RhPSe", "space_group": "Pca2_1", "property": "elastic stiffness", "method": {"name": "r²SCAN, from the stresses under strains of about 1% with the atoms relaxed, at 0 K", "program": "dft", "known_error": "In our tests of r²SCAN on semiconductors and insulators without moments, the bulk modulus was typically 6% from the measured one (167 crystals), and the shear modulus 4%, mostly too high (57)."}, "notes": ["The constants are the independent ones, in Voigt's notation, with x along a and y in the plane of a and b.", "The first three moduli are a polycrystal's, as Hill's means of Reuss's and Voigt's bounds, and they give the sound speeds and the Debye temperature. The hydrostatic bulk modulus is a single crystal's, in the limit of zero pressure. The minimum conductivity is Cahill's estimate of what vibrations alone would carry in the same solid fully disordered, at high temperature, and isn't the crystal's.", "An elastically stable crystal can still have unstable vibrations.", "The remaining notes are on the crystal's structure and ground state.", "The gap in r²SCAN is typically 20 to 30% too narrow, by our tests."], "values": {"bulk_modulus_GPa": 155, "shear_modulus_GPa": 101, "young_modulus_GPa": 249, "poisson_ratio": 0.23, "elastically_stable": true, "elastic_constants_GPa": {"C11": 343, "C12": 66.7, "C13": 66.2, "C22": 311, "C23": 62.5, "C33": 349, "C44": 81.5, "C55": 85.5, "C66": 83.8}, "density_g_per_cm3": 7.13, "hydrostatic_bulk_modulus_GPa": 154, "bulk_modulus_bounds_GPa": [154, 155], "shear_modulus_bounds_GPa": [98.4, 104], "universal_anisotropy_index": 0.29, "bulk_over_shear_modulus": 1.53, "young_moduli_along_x_y_z_GPa": [320, 291, 328], "linear_compressibilities_along_x_y_z_per_TPa": [2.06, 2.36, 2.05], "longitudinal_sound_speed_km_per_s": 6.37, "transverse_sound_speed_km_per_s": 3.77, "mean_sound_speed_km_per_s": 4.17, "debye_temperature_K": 488, "minimum_lattice_thermal_conductivity_W_per_m_K": 1.2}, "measured": ["Measured on RhPSe (pyrite-type derivative): density 7.26 g/cm³ (298 K, ordered, X-ray density).", "Measured on RhPSe (pyrite type, P213): density 7.26 g/cm³ (298 K, ordered, X-ray density)."], "structure": {"cell": {"a": 5.82, "b": 5.879, "c": 5.797}, "sites": [["Rh", "4a", 0.0156, 0.2307, 0], ["P", "4a", 0.1143, 0.1262, 0.3794], ["Se", "4a", 0.1136, 0.6414, 0.1061]], "relaxed_in": "r²SCAN", "starting_structure": "a calculated one from the Open Quantum Materials Database"}, "ground_state": {"method": "r²SCAN", "program": "dft", "energy_above_hull_meV_per_atom": 0, "magnetic_order": "none"}, "run_times": {"this_property": ["r²SCAN relaxation in a fixed cell for the elastic constants, 6 runs (12 atoms, 96 k-points): from 10 s (4 steps) to 17 s (5 steps) on 16 vCPUs (AMD EPYC), summing to 90 s."]}}